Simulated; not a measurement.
{"formula": "RbAgO", "space_group": "I4/mmm", "property": "large polarons", "method": {"name": "r²SCAN, by Fröhlich's model and Feynman's solution of it, from the band masses, the Born charges and the vibrations at Γ", "program": "dft", "known_error": "In our tests on six simple semiconductors and halides, the electrons' coupling lay within 20% of the value that follows from measurements in five (listed by Devreese, arXiv:cond-mat/0004497) and was half of it in CuCl (whose measured phonon we took from memory), and holes, edges of d or f bands and compounds of Pb, Bi or Po weren't tested."}, "notes": ["Masses are in electron masses, at the polar phonons' energy from each band edge, and α is the Fröhlich coupling. The model leaves out short-range forces, which can trap a carrier whatever its α.", "Here k is in the reciprocal vectors of the cell that is given.", "The remaining notes are on the crystal's structure and ground state.", "r²SCAN puts Cu's and Ag's filled d levels too high, so such a compound's gap is typically 0.8 to 1.5 eV too narrow, and can close."], "values": {"electron_frohlich_coupling": 2.45, "electron_polaron_binding_meV": 62, "electron_polaron_mass_m_e": 1.1, "hole_frohlich_coupling": 10.1, "hole_polaron_binding_meV": null, "hole_polaron_mass_m_e": null, "mean_longitudinal_polar_phonon_meV": 25}, "structure": {"cell": {"a": 10.043, "c": 5.794}, "sites": [["Rb", "8i", 0.3144, 0, 0], ["Ag", "8h", 0.3549, 0.3549, 0], ["O", "8j", 0.2111, 0.5, 0]], "relaxed_in": "r²SCAN", "starting_structure": "a measured one from the Crystallography Open Database"}, "ground_state": {"method": "r²SCAN", "program": "dft", "energy_above_hull_meV_per_atom": 0, "magnetic_order": "none"}, "notes_on_the_results": {"notes": ["ε∞ is 3.56 and ε₀ is 6.05, and 1/ε∞ − 1/ε₀, as a mean over directions, is 0.116. The longitudinal polar modes that screen most lie between 13 and 67 meV. One mean stands for them only roughly.", "Electrons, at Γ: the conductivity mass is 0.59, and α uses ⟨√m⟩² = 0.68. Summed over the polar modes, α is 2.45, and with a mean phonon of 24 meV the length √(ħ/2mω) is 15.2 Å. The polaron is bound by 61.8 meV, and its mass is 1.1. With the band's anisotropy, the coupling adds to the polaron's mass, to first order, as α = 2.87 would in a round band. By direction and band, the masses run from about 0.41 to 3.3 or more, so one mass stands for them only roughly.", "Holes, at the zone-boundary point k = (0.5, 0.5, 0): the conductivity mass is 4.5, and α uses ⟨√m⟩² = 13. Summed over the polar modes, α is 10.05, and with a mean phonon of 25 meV the length √(ħ/2mω) is 3.4 Å. The polaron is bound by 340 meV, and its mass is 3000. With the band's anisotropy, the coupling adds to the polaron's mass, to first order, as α = 20.54 would in a round band. By direction and band, the masses run from about 1.5 to 320 or more, so one mass stands for them only roughly. The polaron's binding and mass count as no value, since so strongly coupled a carrier may well trap itself and hop, which a large polaron's model doesn't describe.", "Each band within 0.12 eV of an edge is calculated out to 0.4 Å⁻¹ from it, and interpolated smoothly between the calculated directions. The conductivity mass is from the carriers' mean squared speed in those bands, by Boltzmann's weights. Their kT is set to two fifths of the phonons' energy, so that a parabolic band's current would be carried at that energy.", "For the coupling and the range of masses, a band is taken as a parabola in each direction, which understates α and the polaron's mass where it flattens further out. Where it doesn't reach the phonons' energy, the parabola is fitted where it comes nearest to that, and is rough. In the coupling, a split-off band counts by its Boltzmann factor at 300 K, or is left out if it's over 0.04 eV away and flat in some direction. A polaron's mass is the conductivity mass times the factor that Feynman's whole solution gives for the ellipsoid that best fits its band."]}, "run_times": {"this_property": ["r²SCAN DFPT Γ-point phonons, permittivity and Born charges with their ground state (12 atoms, 48 k-points, further k-points of its own for the field's response): 27 s on 16 vCPUs (AMD EPYC).", "r²SCAN single point with band energies, 2 runs (12 atoms, 32 k-points): 18 s (bands at 42 k-points) and 20 s (bands at 49 k-points) on 4 vCPUs (AMD EPYC).", "r²SCAN single point with band energies (12 atoms, 32 k-points, bands at 169 k-points): 33 s on 4 vCPUs (Intel Xeon).", "Together these used 12 vCPU-minutes."]}}